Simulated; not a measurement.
{"formula": "BaRh2Si2", "space_group": "Fddd", "property": "band gap", "method": {"name": "HSE06, without phonons or spin–orbit coupling", "program": "dft", "known_error": "In our tests HSE06 closed several narrow gaps, of up to 0.3 eV, and an optical one of 0.75 eV. A zero can also be false where the real crystal has a lower symmetry."}, "caution": "The crystal's structure or ground state is in some doubt; see the notes after the results.", "values": {"band_gap_eV": 0.0}, "structure": {"origin_choice": 2, "cell": {"a": 6.633, "b": 10.661, "c": 11.68}, "sites": [["Ba", "8a", 0.125, 0.125, 0.125], ["Rh", "16g", 0.125, 0.125, 0.4989], ["Si", "16f", 0.125, 0.4507, 0.125]], "relaxed_in": "r²SCAN", "starting_structure": "a calculated one from the Alexandria database"}, "ground_state": {"method": "r²SCAN", "program": "dft", "energy_above_hull_meV_per_atom": 57, "band_gap_eV": 0.0, "magnetic_order": "none"}, "notes_on_the_results": {"notes": ["The remaining notes are on the crystal's structure and ground state.", "The crystal lies 57 meV per atom above another structure of this formula, one from the Materials Project in space group P2_1/c."]}, "run_times": {"this_property": ["HSE06 single point with band energies (10 atoms, 105 k-points, bands at 10 k-points): 14 s on 16 vCPUs (AMD EPYC)."]}}